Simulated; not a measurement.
{"formula": "TlGdCu2F8", "space_group": "I422", "property": "refractive index and optical absorption", "method": {"name": "r²SCAN by independent particles, moved to HSE06's gap, without excitons, local fields, phonons or spin–orbit coupling", "program": "dft", "known_error": "We have no test on magnets, and in our tests on 54 other crystals with direct gaps over 1.2 eV, it missed the refractive index measured below the gap by 3% on average."}, "notes": ["The onsets share the error of HSE06's gap. In our tests on 44 magnetic insulators of 3d metals, HSE06 missed the measured gap, mostly an edge of absorption, by 0.7 eV on average, and was usually too wide.", "Coordinates of k are in the reciprocal axes of the conventional cell.", "The remaining notes are on the crystal's structure and ground state.", "r²SCAN can choose the wrong magnetic order, or give one to a crystal that really has none."], "caution": "Some of these results are doubtful; see the notes after them.", "values": {"refractive_index_at_long_wavelengths": 1.62, "electronic_permittivity": 2.64, "refractive_index_at_589_nm": 1.64, "refractive_index_at_589_nm_by_polarisation": {"across c": 1.64, "along c": 1.66}, "birefringence_at_long_wavelengths": 0.017, "birefringence_at_589_nm": 0.02, "abbe_number": 42, "onset_of_direct_absorption_at_1_per_μm_eV": 3.86, "onset_above_band_gap_eV": 0.06, "onset_of_direct_absorption_at_10_per_μm_eV": 3.94, "direct_absorption_at_589_nm_per_μm": 0, "efficiency_of_an_ideal_solar_cell_0.5_μm_thick_by_direct_absorption_percent": 0.2}, "structure": {"cell": {"a": 5.85, "c": 10.286}, "sites": [["Tl", "2a", 0, 0, 0], ["Gd", "2b", 0, 0, 0.5], ["Cu", "4d", 0, 0.5, 0.25], ["F", "16k", 0.1303, 0.3041, 0.6246]], "relaxed_in": "r²SCAN", "starting_structure": "a calculated one, made by putting other elements into a structure from the Materials Project or the Crystallography Open Database and relaxing it with the learned potential PET-OMat"}, "ground_state": {"method": "r²SCAN", "program": "dft", "energy_above_hull_meV_per_atom": 38, "magnetic_order": "ferromagnetic", "kind_of_order_is_decided_in_this_method": false}, "notes_on_the_results": {"notes": ["Every transition is moved up by 1.94 eV, which makes the least direct gap 3.82 eV, as in HSE06. That is also its band gap, to within 0.02 eV.", "The transition across r²SCAN's least direct gap, at the zone-boundary point k = (0.5, 0.5, 0), is forbidden or nearly so: its Kane energy 2|p|²/m is under 0.01 eV. No transition at that point up to 3.0 eV higher has a mean Kane energy of 1 eV.", "The polarisations' onsets lie close together: their spread, from where one reaches 1 per μm to where all do, is 0.02 eV.", "Up to 11 eV, the mean ε₂, smoothed by 0.1 eV, has 8 peaks, of which the lowest in energy and the most prominent are 0.51 at 4.0 eV, 2.3 at 7.3 eV, 2.1 at 8.1 eV and 2.3 at 10.6 eV.", "The shift exceeds the gap that it corrects, so the strength of the absorption near the edge is uncertain. Where that absorption is strong, the index is uncertain too, even at long wavelengths. In a magnet one shift for all transitions is crude, and those within an ion's own shell, which colour many such crystals, are missing. If p, d or f levels of Tl form a band edge, spin–orbit coupling mixes them, which can brighten a weak or forbidden transition, though not one that parity forbids. r²SCAN misplaces the f levels of Gd, so the transitions from or to them are unreliable.", "The remaining notes are on the crystal's structure and ground state.", "The magnetic order is undecided, since the lowest states are too close to rank with confidence.", "The gap depends on the order: in r²SCAN and on the same k-points, another state, with opposed spins and no net moment, has a gap that is 0.11 eV wider.", "Without a U, the gap in r²SCAN of a compound with moments on an open d shell can be several times too narrow."]}, "run_times": {"this_property": ["HSE06 single point with band energies (12 atoms, 75 k-points, bands at 6 k-points, spin-polarised): 39 s on 16 vCPUs (AMD EPYC).", "r²SCAN single point with independent-particle optics (12 atoms, 256 k-points, 117 bands, k·p interpolation between the k-points, spin-polarised): 3.1 min on 4 vCPUs (Intel Xeon).", "r²SCAN single point with independent-particle optics (12 atoms, 256 k-points, 1 k-point for the optics, 30 empty bands, spin-polarised): 2.9 min on 4 vCPUs (Intel Xeon).", "Together these used 34 vCPU-minutes."]}}